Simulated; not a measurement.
{"formula": "Ca5Bi3F", "space_group": "I4/mcm", "property": "point defect", "of": {"defect": "Sn on Bi's site", "site": ["Bi", "4a", 0, 0, 0.25]}, "method": {"name": "HSE06 supercell at one k-point, with the atoms held where r²SCAN+rVV10 left them after a search in PBEsol, and corrected for its size", "program": "VASP 6.6.1, with our DFT code for the band gap and the permittivities, and pydefect 0.10.1 for the correction"}, "notes": ["Only the nearest neighbours are listed, so longer bonds may be left out.", "A shallow level's depth isn't the hybrid's own, since the model takes its mass and permittivity from the study in r²SCAN.", "The remaining notes are on the crystal's structure and ground state.", "Without spin–orbit coupling, the gap in r²SCAN+rVV10 of a compound of Pb, Bi or Po can be far wider than the real one, as it is in PbTe and Bi₂Te₃.", "With spin–orbit coupling a gap in r²SCAN+rVV10 is usually too narrow, so it needn't be nearer the real one than the gap without."], "caution": "Some of these results are doubtful; see the notes after them.", "values": {"host_band_gap_eV": 0.42, "stable_charges": [0, -1], "transition_levels": [{"charges": "0/-1", "above_valence_band_eV": 0.0, "below_conduction_band_eV": 0.42, "kind": "shallow acceptor"}]}, "structure": {"cell": {"a": 8.601, "c": 13.937}, "sites": [["Ca", "4c", 0, 0, 0], ["Ca", "16l", 0.1466, 0.6466, 0.1421], ["Bi", "4a", 0, 0, 0.25], ["Bi", "8h", 0.3429, 0.8429, 0], ["F", "4b", 0, 0.5, 0.25]], "relaxed_in": "r²SCAN+rVV10", "starting_structure": "a guess, made by putting other elements into another crystal's structure, and relaxing or resizing it with learned potentials"}, "ground_state": {"method": "r²SCAN+rVV10", "program": "our DFT code", "energy_above_hull_meV_per_atom": 0, "magnetic_order": "none"}, "notes_on_the_results": {"notes": ["Charges from +1 to −1 were calculated, in a supercell of 72 atoms whose images lie 12.2 Å apart. There, at one mean-value k-point, away from Γ, VASP relaxed nine defect structures with PBEsol, and then, with r²SCAN+rVV10, the best at each charge that the defect held. A relaxation stops, often at its first step in the second functional, once it is predicted to gain under 4 meV more in the first or 8 meV in the second, and that gain is counted. One that runs out of steps may have up to 50 meV left. The size correction (after Kumagai and Oba) uses a static permittivity of 18 to 25 by axis, from our DFT code's perturbation theory with r²SCAN. That functional gives this crystal a direct gap of only 0.48 eV, so the permittivity is a rough one, from a coarse k-mesh that avoids the points of high symmetry. Of two sites it is on the one that is lowest at a charge of −1, by 0.17 eV in PBEsol. Its other charges were started only there, and on another site its levels may differ.", "VASP then ran HSE06 on two of the defect's structures and on the perfect cell, with the atoms held. Those are the states that were stable in r²SCAN or might become so, and the hybrid hasn't tested any other charge. The valence-band top is the perfect cell's highest level, moved by r²SCAN's step from its k-point to the true top, and the gap of 0.4 eV is HSE06's by our DFT code. Spin–orbit coupling is left out, and may narrow that gap by up to about 1 eV.", "As the Fermi level rises through the gap, the defect's charge goes from 0 to −1. (0/−1) is shallow: no deeper state of its hole was found, and a hydrogen-like model with a calculated band mass of 0.29 free-electron masses binds it by under 0.01 eV. No positive state was found to be stable in the gap.", "Counting from the valence-band top, the study from r²SCAN+rVV10's energies, in the same gap, has (0/−1) shallow, under 0.01 eV from the valence-band top by a hydrogen-like model.", "At a charge of −1, it has 10 Ca at 3.45 to 3.55 Å, where Bi had 10 Ca at 3.48 to 3.62 Å.", "In HSE06 some of the charge is in a band at a charge of 0, so that state is left out.", "These further numbers aren't settled. A state at a charge of 0 isn't counted, since some of the charge is in a band. If it is counted, then by HSE06's own states, at 0 and −1, (0/−1) lies 0.19 eV inside the valence band. The energy of so spread a hole depends on the cell. At its one k-point, the perfect crystal's highest filled level lies 0.35 eV below the valence-band top, and the hole gains up to 0.06 eV by exchange with itself."], "on_the_method": {"known_error": "Only two deep acceptors' levels were checked, which were 0.06 and 0.13 eV deeper than measured."}}, "run_times": {"this_property": ["Our DFT code, r²SCAN single point, 2 runs (18 atoms): 12 s (16 k-points) and 19 s (75 k-points) on 4 vCPUs (AMD EPYC).", "Our DFT code, r²SCAN single point with band energies (18 atoms, 75 k-points, bands at 49 k-points): 19 s on 16 vCPUs (AMD EPYC).", "Our DFT code, r²SCAN single point with band energies (18 atoms, 75 k-points, bands at 3 k-points): 18 s on 4 vCPUs (AMD EPYC).", "Our DFT code, HSE06 single point with band energies (18 atoms, 32 k-points, bands at 1 k-point): 2.6 min on 16 vCPUs (AMD EPYC).", "Our DFT code, r²SCAN single point with band energies (18 atoms, 75 k-points, bands at 4 k-points): 16 s on 4 vCPUs (AMD EPYC).", "Our DFT code, r²SCAN DFPT permittivity and Born charges with their ground state (18 atoms, 16 k-points): 2.9 min on 16 vCPUs (AMD EPYC).", "Our DFT code, r²SCAN DFPT Γ-point phonons with their ground state (18 atoms, 16 k-points): 18 min on 16 vCPUs (AMD EPYC).", "pydefect, finite-size charge corrections, 10 runs: 2 to 3 s each on 4 vCPUs, summing to 22 s.", "Its runs, timed or not, include those on the perfect crystal, and the semilocal search for the defect's structures."]}}